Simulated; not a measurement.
{"formula": "Cs2KSb", "space_group": "P6_3/mmc", "property": "Mössbauer parameters", "of": {"nucleus": "121Sb"}, "method": {"name": "r²SCAN+rVV10", "program": "dft", "known_error": "In our tests its isomer shifts missed 16 measured ones by 0.5 mm/s on average, and its quadrupole couplings missed 83 measured ones of various elements, three of them Sb's, by 10% in the median."}, "notes": ["The parameters are for atoms at rest. Velocities are for the γ ray of 37.13 keV. The coupling is eQVzz, for the ground level's tabulated quadrupole moment Q of −543 mb (Stone, IAEA, INDC(NDS)-0833, 2021).", "The isomer shift is against InSb, from the density at the nucleus by a straight line that is fitted to the measured shifts of 16 sites. In our tests that line put InSb itself at +0.47 mm/s, and not at zero. How well it ranks similar crystals hasn't been tested.", "Spin–orbit coupling is left out, which can move the gradients at and beside Sb. In our tests it moved some heavy elements' by next to nothing, and Bi's in Bi₂Se₃ by over half.", "The remaining notes are on the crystal's structure and ground state.", "Without spin–orbit coupling, a narrow gap in r²SCAN+rVV10 of a compound of Sb, Te, Hg or Tl can be too wide as well as too narrow."], "values": {"sites": {"Sb": {"isomer_shift_mm_per_s": 0.85, "quadrupole_coupling_mm_per_s": -0.28, "Vzz_1e21_V_per_m2": 0.65, "asymmetry": 0, "Vzz_axis": "along c (towards a neighbouring Cs)"}}}, "structure": {"cell": {"a": 6.186, "c": 11.891}, "sites": [["Cs", "4f", "1/3", "2/3", 0.5846], ["K", "2b", 0, 0, 0.25], ["Sb", "2c", "1/3", "2/3", 0.25]], "relaxed_in": "r²SCAN+rVV10", "starting_structure": "a calculated one, made by putting other elements into a structure from the Materials Project or the Crystallography Open Database and relaxing it with the learned potential PET-OMat"}, "ground_state": {"method": "r²SCAN+rVV10", "program": "dft", "energy_above_hull_meV_per_atom": 13, "magnetic_order": "none"}, "notes_on_the_results": {"notes": ["By Löwdin's projections, Sb's valence shell holds 1.66 s and 4.18 p electrons, of which the p orbital along the axis of Vzz holds 1.37 electrons, and the two across it 1.40 each on average. These counts move charge from anions to cations, so they compare only between sites with like neighbours, and to about 0.03 electron. In our tests an imbalance of under 0.2 electron followed the gradient poorly. In a few test crystals an s electron was worth about −19 mm/s of shift, and a p electron +1."]}, "run_times": {"this_property": ["r²SCAN+rVV10 single point with electric field gradients (8 atoms, 144 k-points): 18 s on 4 vCPUs (Intel Xeon).", "r²SCAN+rVV10 single point (8 atoms, 144 k-points): 25 s on 4 vCPUs (Intel Xeon).", "Together these used 2.9 vCPU-minutes."]}}